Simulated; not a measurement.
{"formula": "BaCu2Se3", "space_group": "P2_1/m", "property": "orbital make-up of the electronic states", "method": {"name": "r²SCAN, with Löwdin's projections of the states", "program": "our DFT code", "known_error": "In our tests on 61 crystals, our DFT code and VASP agreed within 0.05 eV on a centre and 1 point on a share nine times in ten, but another choice of orbitals often changes a share by 10 to 60% of itself, and typically moves a centre by 0.1 eV, or by 0.3 for an early metal's d and 0.7 for a metal's p."}, "notes": ["Our DFT code projects the states on free atoms' orbitals, made orthogonal by Löwdin's method, and our own script averages over energy, so counts and shares are approximate.", "A shell's centre is the mean energy of the middle 80% of its filled states, over all its element's atoms, and its marks are the means around their 10% and 90% points. Its count includes its share of the bonds, so a formally empty shell has one too.", "Energies are from the Fermi level, and states are counted down to −12 eV, or −17 for Ba 5p and Se 4p. A shell may have gaps between its marks, so its centre is a mean and needn't be a level. Weight in a distant band can pull a mark far out, and the centre too.", "Densities of states are of both spins, and are converged to about 5%, except beside narrow peaks and in dips. Those at the Fermi level are averaged over about 0.1 eV, so beside a steep edge they take in its tail.", "The rest of the states lies in shells that aren't named, such as most elements' outer s, or in no orbital, as between the atoms. Most metals' empty p shells aren't projected on, so their neighbours' counts and shares take in part of that weight.", "The empty d shell of Ba is projected on for the shares, and not for the counts.", "The d shell of Ba is wide enough to take in part of the neighbours' states, so its weight at the Fermi level can be too high.", "These states are calculated without spin–orbit coupling, which would split Ba 5p and Se 4p."], "structure": {"cell": {"a": 4.634, "b": 4.766, "c": 13.016, "beta": 96.57}, "sites": [["Ba", "2e", 0.151, 0.25, 0.2901], ["Cu", "2e", 0.1769, 0.25, 0.9154], ["Cu", "2e", 0.269, 0.25, 0.568], ["Se", "2e", 0.3826, 0.25, 0.7579], ["Se", "2e", 0.7482, 0.25, 0.4992], ["Se", "2e", 0.8643, 0.25, 0.0449]], "relaxed_in": "r²SCAN", "starting_structure": "a calculated one from the Alexandria database"}, "values": {"filled_shells": {"Ba 5p": {"electrons_per_atom": 6.0, "centre_eV": -13.14, "lower_mark_eV": -13.8, "upper_mark_eV": -12.3}, "Cu 3d": {"electrons_per_atom": 9.6, "centre_eV": -2.65, "lower_mark_eV": -4.0, "upper_mark_eV": -1.4}, "Se 4p": {"electrons_per_atom": 4.9, "centre_eV": -2.87, "lower_mark_eV": -5.4, "upper_mark_eV": -0.7}}, "states_at_the_fermi_level_per_eV_per_atom": 0.25, "mean_states_per_eV_per_atom_in_ranges_from_the_fermi_level": {"−1.5 to 0 eV": 0.73, "−0.3 to 0 eV": 0.31, "0 to 0.3 eV": 0.23, "0 to 1.5 eV": 0.23}, "shares_at_the_fermi_level_percent": {"Se 4p": 64, "Cu 3d": 27, "Ba 5d": 3, "the rest": 6}, "states_at_the_fermi_level_per_eV_per_atom_of_its_element": {"Ba 5d": 0.039, "Cu 3d": 0.2, "Se 4p": 0.32}}, "ground_state": {"method": "r²SCAN", "program": "our DFT code", "energy_above_hull_meV_per_atom": 50, "magnetic_order": "none"}, "notes_on_the_results": {"notes": ["Within 1.5 eV of the Fermi level the density of states, per eV and atom and averaged over about 0.1 eV, is highest (1.14) at −0.75 eV. Within 1.5 eV of the Fermi level it is lowest (0.088) at the upper end of that range."]}, "run_times": {"this_property": ["Our DFT code, r²SCAN single point with density of states, 2 runs (12 atoms, 192 k-points, 980-point k-mesh for the density of states): 51 to 78 s each on 16 vCPUs.", "Of these, the runs added for the analysis of the shells (methods run: r²SCAN) used 21 vCPU-minutes.", "Of these, the runs added for the analysis of the Fermi level (methods run: r²SCAN) used 14 vCPU-minutes.", "A calculation may also rest on runs that weren't added for it."]}}